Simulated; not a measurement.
{"formula": "Fe2RhPd2", "space_group": "C2/m", "property": "plasma frequency and Fermi velocity", "method": {"name": "r²SCAN", "program": "The DFT code and BoltzTraP2 26.3.1", "known_error": "In our tests on 28 metals, its plasma frequencies missed the measured ones by 13% in the median and were mostly too high, most of all in the magnets Fe and FeSn, at 1.7 and 2.6 times the measured."}, "notes": ["BoltzTraP2 interpolated the bands from 5905 irreducible k-points. The sums over the Fermi surface are at 300 K, without spin–orbit coupling. The plasma frequency is Drude's, unscreened. All electrons are taken to have one mean free path λ, which isn't calculated. Correlations that make electrons heavier are left out.", "These are the figures of the magnetic order that is given, and can change much with that order.", "The remaining notes are on the crystal's structure and ground state.", "r²SCAN puts the magnetic metals Cr, Fe and Co too low in energy beside many of their compounds, so one that has been made can seem unstable, most of all where that element is among its competing phases.", "r²SCAN can give a metal moments that are too large, or that the real one lacks, and can choose the wrong order."], "caution": "The crystal's structure or ground state is in some doubt; see the notes after the results.", "values": {"plasma_frequency_eV": 5.21, "rms_fermi_velocity_1e5_m_per_s": 4.95, "resistivity_times_mean_free_path_1e-16_ohm_m2": 11.5, "lowest_plasma_frequency_eV": 4.97, "highest_plasma_frequency_eV": 5.42, "resistivity_times_mean_free_path_along_best_axis_1e-16_ohm_m2": 9.76, "resistivity_times_mean_free_path_along_worst_axis_1e-16_ohm_m2": 12.9, "spin_polarisation_of_current_percent": 55}, "structure": {"cell": {"a": 8.039, "b": 3.959, "c": 5.607, "beta": 129.09}, "sites": [["Fe", "4i", 0.4101, 0, 0.2118], ["Rh", "2a", 0, 0, 0], ["Pd", "4i", 0.2066, 0, 0.6224]], "relaxed_in": "r²SCAN", "starting_structure": "a calculated one from the Alexandria database"}, "ground_state": {"method": "r²SCAN", "program": "dft", "energy_above_hull_meV_per_atom": 87, "magnetic_order": "ferromagnetic"}, "notes_on_the_results": {"notes": ["The plasma frequency is 5.42 eV at 8° from the normal to the ab plane, 5.23 at 8° from a and 4.97 along b, with a root mean square of 5.21.", "The resistivity times λ is 9.76 × 10⁻¹⁶ Ω m² at 11° from the normal to the ab plane, 12.4 along b and 12.9 at 11° from a, with a harmonic mean of 11.5.", "The mean plasma frequency is 4.59 eV for the majority spin and 2.47 eV for the minority spin, which add in squares. In these sums the two spins have 0.14 and 0.44 states per eV and atom, with root-mean-square velocities of 8.81 and 2.69 × 10⁵ m/s. With one relaxation time, the current's spin polarisation is 55%, in favour of the majority spin.", "The remaining notes are on the crystal's structure and ground state.", "The ground state leaves out spin–orbit coupling, which is strong on Rh, and can change or remove the moments, and with them the order and any gap."]}, "run_times": {"this_property": ["r²SCAN single point with band energies, 19 runs (5 atoms, 1,350 k-points, spin-polarised): from 18 s (bands at 280 k-points) to 27 s (bands at 656 k-points) on 16 vCPUs (AMD EPYC), summing to 6.7 min.", "BoltzTraP2, band interpolation and Boltzmann transport, 3 runs (5 atoms): from 27 s (9 bands, 280 irreducible k-points) to 41 s (10 bands, 2,114 irreducible k-points) on 4 vCPUs (AMD EPYC), summing to 96 s.", "BoltzTraP2, band interpolation and Boltzmann transport (5 atoms, 10 bands, 5,905 irreducible k-points): 2.2 min on 32 vCPUs (AMD EPYC).", "Together these used 3.1 vCPU-hours."]}}